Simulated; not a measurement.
{"formula": "Lu2Ti2O5Se2", "space_group": "I4/mmm", "property": "spin–orbit splittings at the band edges", "method": {"name": "r²SCAN with spin–orbit coupling", "program": "dft", "known_error": "In our tests on 11 semiconductors with no atom heavier than tellurium, r²SCAN's split-off energies were typically 5% under the measured ones (in Carrier and Wei, arXiv:cond-mat/0403409), while its gaps are usually too narrow, and its spin splittings have had only one test against measurement (Sakano et al., arXiv:1205.3005)."}, "notes": ["The bands, and so the gap, were made self-consistent with spin–orbit coupling, with no atom moved.", "The crystal has an inversion, which with time reversal keeps every level twofold, so no band's spins are split.", "r²SCAN puts lutetium's filled 4f level too high, so it may form the valence top here or mix into it, where a real crystal's doesn't.", "Coordinates of k are in the reciprocal axes of the conventional cell."], "caution": "Some of these results are doubtful; see the notes after them.", "values": {"r²SCAN_gap_without_the_coupling_eV": 0.49, "r²SCAN_gap_with_the_coupling_eV": 0.32, "valence_top_at": "zone-boundary point k = (0, 0, 1)", "conduction_bottom_at": "Γ", "valence_spin_splitting_meV": 0, "valence_spin_splitting_coefficient_α_eV_Å": 0, "conduction_spin_splitting_meV": 0, "conduction_spin_splitting_coefficient_α_eV_Å": 0}, "structure": {"cell": {"a": 3.754, "c": 24.126}, "sites": [["Lu", "4e", 0, 0, 0.3443], ["Ti", "4e", 0, 0, 0.0747], ["O", "2a", 0, 0, 0], ["O", "8g", 0, 0.5, 0.0946], ["Se", "4e", 0, 0, 0.2006]], "relaxed_in": "r²SCAN", "starting_structure": "a calculated one from the Alexandria database"}, "ground_state": {"method": "r²SCAN", "program": "dft", "energy_above_hull_meV_per_atom": 15, "magnetic_order": "none"}, "notes_on_the_results": {"notes": ["In so narrow a gap the coupling may have inverted the bands, which this calculation doesn't check.", "Without the coupling, neither edge is a threefold level that lies clear of the other bands, so no split-off energy is given.", "The remaining notes are on the crystal's structure and ground state.", "In r²SCAN, a gap as narrow as this crystal's is often half the real one, or less."]}, "run_times": {"this_property": ["r²SCAN+SOC single point with band energies (11 atoms, 100 k-points, with a search for the band edges over many further k-points): 10 s on 16 vCPUs (AMD EPYC)."]}}